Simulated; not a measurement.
{"material": "ZnO with Be on 25% of the cation sites, as a (0001) film at -3% biaxial strain", "wanted": "its permittivity, stiffness and piezoelectric constants", "series": ["ZnO with n Be on cation sites, in a cell of 48 formula units, as a film at -3% strain: the number n changes", "ZnO with 12 Be on cation sites, in a cell of 48 formula units, as a film: the strain changes", "ZnO with 12 X on cation sites, in a cell of 48 formula units, as a film at -3% strain: the element X changes"], "method": "Plane-wave PAW DFT in our DFT code, at 0 K, in a neutral periodic cell of 48 formula units, Zn36Be12O48, with a smooth cutoff centred at 570 eV (510 in HSE06). Structures were searched with the learned potential PET-MAD, and relaxed on the forces of r²SCAN+rVV10. The cations are in one fixed quasi-random arrangement. The film is a bulk cell with no surfaces, whose plane is held at this strain from the same composition's stress-free wurtzite phase (positive is tensile). Its height is free. Values in r²SCAN, PBEsol and LDA are each relaxed again in that functional, on its own lattice. Gaps are between the last filled and the first empty level on four k-points that include Γ, after a search for lower electronic states, and HSE06's are on the r²SCAN+rVV10 structures. Optical permittivities and Born charges are by perturbation theory, on k-points that our DFT code refines. The ions' harmonic response, the stiffness and the Berry phases are by finite differences on a shifted 2×2×2 k-mesh.", "definitions": "Permittivities are relative and at fixed strain, stiffnesses are at fixed field, and piezoelectric constants are the proper ones. All are those of one domain, with no part from moving walls, hopping defects or a change of phase. Axis 3 is c, from a cation to the anion that it bonds along c, and the tensors are averaged about it. d33f = e33/C33 and e31f = e31 − e33·C13/C33 are a clamped film's, kt² = e33²/(e33² + ε₀·ε33·C33), and the sound speed is the longitudinal one at open circuit. Stiffnesses are the slopes of the stress in the strained state, and C13 is that of σ3. The effective polar frequency is that at which one vibration with all the Born charges' strength would give the ions' part of the permittivity. The shifts are means along axis 3, for a field or a strain along it, and linearity is tested only there. Coordinations are Hoppe's effective ones.", "known_errors": ["Mean errors of r²SCAN+rVV10 against measurements at room temperature, with marks that were set beforehand: undoped wurtzites' stiffness, 5% on 15 values (mark 10%); undoped wurtzites' piezoelectric constants, 17% on 6 values (mark 20%); undoped wurtzites' static permittivity, 8% on 5 values (mark 15%); d33 in wurtzite alloys other than AlScN, 57% on 4 values (mark 30%), which misses; their gain in d33, 37% on 6 changes with doping (mark 50%); wurtzites' optical permittivity, 12% on 11 values (mark 10%) and 37% on 5 changes with doping (mark 50%), which misses.", "For ZnO and its alloys alone, the sizes were off by these amounts: static permittivity +12 to +18% (2 values); constants e +9 to +43% (3 values); constants d +71 to +122% (2 values); stiffness −19 to +14% (5 values); optical permittivity +13 to +20% (7 values).", "Most alloys' measured values are films' or resonators', and laboratories differ by up to about half, so that error may not all be the method's. Strained films, GaN's piezoelectric constants and hosts other than AlN, GaN and ZnO weren't checked against measurements.", "Against denser k-meshes, in three alloys, the semilocal permittivities, stiffnesses and e33 moved by 0.2% at most, and the shears' e by under 2%.", "In 8 polar cells VASP, along our DFT code's patterns of shifts, differed on average by 12.6% in the ions' part of ε33, 1.2% in e33 and 0.3% in C33.", "In 12 nitride alloys, the standard deviation between two or three quasi-random arrangements was 0 to 8% in e33, 1 to 12% in d33f and 0 to 5% in ε33."], "doubts": ["Some of these results are doubtful; see the notes after them."], "phases": {"wurtzite": {"static_permittivity_33": {"r²SCAN+rVV10": 9.62, "r²SCAN": 9.58, "PBEsol": 10.64, "LDA": 9.32}, "static_permittivity_11": {"r²SCAN+rVV10": 7.93, "r²SCAN": 7.98, "PBEsol": 8.59, "LDA": 8.22}, "optical_permittivity_33": {"r²SCAN+rVV10": 4.03, "r²SCAN": 4.01, "PBEsol": 4.5, "LDA": 4.39}, "optical_permittivity_11": {"r²SCAN+rVV10": 3.83, "r²SCAN": 3.81, "PBEsol": 4.27, "LDA": 4.18}, "e33_C_per_m2": {"r²SCAN+rVV10": 0.44, "r²SCAN": 0.49, "PBEsol": 0.24, "LDA": 0.68}, "e31_C_per_m2": {"r²SCAN+rVV10": -0.97, "r²SCAN": -0.91, "PBEsol": -1.02, "LDA": -0.87}, "e15_C_per_m2": {"r²SCAN+rVV10": -0.61, "r²SCAN": -0.58, "PBEsol": -0.58, "LDA": -0.61}, "d33f_pm_per_V": {"r²SCAN+rVV10": 1.53, "r²SCAN": 1.7, "PBEsol": 0.91, "LDA": 2.13}, "e31f_C_per_m2": {"r²SCAN+rVV10": -1.16, "r²SCAN": -1.11, "PBEsol": -1.12, "LDA": -1.16}, "thickness_coupling_kt2_percent": {"r²SCAN+rVV10": 0.8, "r²SCAN": 1.0, "PBEsol": 0.2, "LDA": 1.7}, "C33_GPa": {"r²SCAN+rVV10": 284, "r²SCAN": 287, "PBEsol": 265, "LDA": 318}, "C11_GPa": {"r²SCAN+rVV10": 258, "r²SCAN": 258, "PBEsol": 245, "LDA": 268}, "C12_GPa": {"r²SCAN+rVV10": 148, "r²SCAN": 146, "PBEsol": 139, "LDA": 157}, "C13_GPa": {"r²SCAN+rVV10": 120, "r²SCAN": 118, "PBEsol": 110, "LDA": 134}, "C44_GPa": {"r²SCAN+rVV10": 42, "r²SCAN": 44, "PBEsol": 42, "LDA": 46}, "sound_speed_along_c_km_per_s": {"r²SCAN+rVV10": 7.15, "r²SCAN": 7.22, "PBEsol": 6.9, "LDA": 7.46}, "gap_eV": {"r²SCAN+rVV10": 2.06, "r²SCAN": 2.09, "PBEsol": 1.53, "LDA": 1.67, "HSE06": 3.39}, "lattice_constants_A": {"r²SCAN+rVV10": [2.996, 5.132], "r²SCAN": [3.005, 5.146], "PBEsol": [2.999, 5.145], "LDA": [2.963, 5.069]}, "what_explains_them_in_r²SCAN+rVV10": {"c_over_a": 1.713, "mean_u": 0.3696, "least_and_most_buckling_of_a_column_A": [0.24, 0.88], "volume_per_cation_site_A3": 19.95, "density_g_per_cm3": 5.601, "by_element": {"Zn": {"coordination": 4.0, "bond_A": 1.94, "bader_charge_e": 1.28, "born_charge_11_33_e": [2.0, 2.12], "shift_against_O_pm_per_MV_per_cm": 0.31, "shift_against_O_pm_per_percent_of_strain": 0.96}, "Be": {"coordination": 3.9, "bond_A": 1.653, "bader_charge_e": 1.76, "born_charge_11_33_e": [1.92, 1.93], "shift_against_O_pm_per_MV_per_cm": 0.27, "shift_against_O_pm_per_percent_of_strain": -0.46}, "O": {"coordination": 3.4, "bond_A": 1.815, "bader_charge_e": -1.4, "born_charge_11_33_e": [-1.98, -2.08]}}, "mean_stress_in_the_plane_GPa": -8.5, "effective_polar_frequency_11_33_per_cm": [487, 434], "ions'_part_of_the_permittivity_33": {"linear": 5.58, "between fields of ±1 MV/cm": 5.59}, "with_the_ions_clamped": {"e33_C_per_m2": -0.71, "C33_GPa": 393}, "ions'_part_of_e33_C_per_m2": {"linear": 1.14, "between strains of ±0.5%": 1.12}}}}, "changes": {"from": "ZnO with Be on 25% of the cation sites, as a (0001) film at 0% biaxial strain", "the wurtzite phase's static permittivity along c": {"r²SCAN+rVV10": -0.08, "r²SCAN": -0.42, "PBEsol": 0.23, "LDA": -0.36, "methods_agree_on_the_sign": "no"}, "the wurtzite phase's e33, in C/m²": {"r²SCAN+rVV10": -0.69, "r²SCAN": -0.52, "PBEsol": -0.82, "LDA": -0.48, "methods_agree_on_the_sign": "yes"}, "the wurtzite phase's d33 with its plane clamped, in pm/V": {"r²SCAN+rVV10": -2.94, "r²SCAN": -2.37, "PBEsol": -3.42, "LDA": -2.18, "methods_agree_on_the_sign": "yes"}, "the wurtzite phase's thickness coupling kt², in %": {"r²SCAN+rVV10": -4.7, "r²SCAN": -3.4, "PBEsol": -4.5, "LDA": -3.8, "methods_agree_on_the_sign": "yes"}, "the wurtzite phase's C33, in GPa": {"r²SCAN+rVV10": 32, "r²SCAN": 39, "PBEsol": 20, "LDA": 50, "methods_agree_on_the_sign": "yes"}}, "r²SCAN+rVV10_structure_of_the_wurtzite_phase": {"cell_A": [[8.988, 0.0, 0.0], [0.0, 10.378, 0.0], [0.0, 0.0, 10.265]], "fractional_positions": {"Zn": "0.0079 0.9857 0.0021; 0.1836 0.2410 0.9938; 0.9925 0.1710 0.2511; 0.1654 0.4223 0.2472; 0.0088 0.9964 0.5052; 0.1779 0.2502 0.5104; 0.0037 0.1608 0.7526; 0.1820 0.4201 0.7468; 0.0026 0.5098 0.0097; 0.0075 0.6779 0.2413; 0.1833 0.9119 0.2509; 0.9998 0.5061 0.4928; 0.1842 0.7473 0.5057; 0.0103 0.6683 0.7631; 0.1917 0.9131 0.7565; 0.3399 0.1623 0.2472; 0.4999 0.4181 0.2418; 0.4864 0.2548 0.5155; 0.3436 0.5039 0.9862; 0.4926 0.7555 0.0104; 0.4981 0.9106 0.2484; 0.4878 0.7456 0.4978; 0.4910 0.9180 0.7588; 0.8289 0.2482 0.0078; 0.6543 0.1757 0.2360; 0.6540 0.0085 0.5029; 0.8277 0.2568 0.4950; 0.6540 0.1728 0.7640; 0.8302 0.4162 0.7519; 0.6555 0.4881 0.0123; 0.8249 0.7524 0.0090; 0.8207 0.9169 0.2509; 0.6562 0.4997 0.4974; 0.8259 0.7498 0.5016; 0.6504 0.6514 0.7519; 0.8260 0.9120 0.7626", "Be": "0.1865 0.7551 0.9964; 0.3463 0.0009 0.9944; 0.4948 0.2396 0.9836; 0.3361 0.0041 0.4986; 0.3380 0.1656 0.7481; 0.4905 0.4132 0.7527; 0.3402 0.6620 0.2366; 0.3318 0.5040 0.4506; 0.3389 0.6616 0.7526; 0.6550 0.0061 0.0022; 0.8293 0.4283 0.2515; 0.6631 0.6605 0.2530", "O": "0.0028 0.9935 0.1912; 0.1680 0.2509 0.1823; 0.0042 0.1706 0.4392; 0.1862 0.4252 0.4413; 0.0071 0.9833 0.6937; 0.1886 0.2389 0.6996; 0.9993 0.1602 0.9401; 0.1646 0.4164 0.9366; 0.9790 0.4976 0.1975; 0.1978 0.7412 0.1660; 0.0064 0.6808 0.4299; 0.1937 0.9237 0.4424; 0.0022 0.4993 0.6808; 0.1939 0.7352 0.6921; 0.0234 0.6929 0.9532; 0.1988 0.9098 0.9484; 0.3393 0.0007 0.1541; 0.4880 0.2584 0.1450; 0.3355 0.1465 0.4344; 0.4740 0.4223 0.4313; 0.3396 0.0237 0.6674; 0.4749 0.2610 0.7020; 0.3522 0.1485 0.9189; 0.5014 0.3888 0.9189; 0.3335 0.5188 0.1780; 0.5023 0.7273 0.2003; 0.3306 0.6476 0.4035; 0.4773 0.9234 0.4388; 0.3598 0.5126 0.7127; 0.4785 0.7443 0.6891; 0.3219 0.6796 0.9196; 0.5027 0.9326 0.9492; 0.6599 0.0040 0.1632; 0.8273 0.2794 0.1956; 0.6519 0.1774 0.4245; 0.8298 0.4248 0.4128; 0.6621 0.0028 0.6881; 0.8301 0.2433 0.6826; 0.6479 0.1578 0.9526; 0.8348 0.4208 0.9369; 0.6814 0.5098 0.2016; 0.8069 0.7393 0.1968; 0.6595 0.6682 0.4148; 0.8280 0.9241 0.4374; 0.6417 0.4765 0.6856; 0.8277 0.7387 0.6902; 0.6583 0.6600 0.9384; 0.8058 0.9303 0.9499"}}, "notes_on_the_results": {"doubts": ["The methods disagree widely on the wurtzite phase's d33 with its plane clamped, in pm/V: from 0.91 to 2.13."]}, "run_times": ["one phase's search with PET-MAD, and its r²SCAN+rVV10 relaxations in our DFT code, 2 runs (96 atoms): 110 to 216 s each on 8 vCPUs (AMD EPYC, Intel Xeon).", "one phase's r²SCAN+rVV10 relaxations in our DFT code as a clamped film, with starts and steps from PET-MAD (96 atoms): 286 s on 8 vCPUs (Intel Xeon).", "r²SCAN+rVV10 relaxations and responses to fields and strains, for 1 phase, in our DFT code (96 atoms): 1,983 s on 16 vCPUs (AMD EPYC).", "the phases relaxed again in r²SCAN, in our DFT code, with steps from PET-MAD (96 atoms): 109 s on 8 vCPUs (Intel Xeon).", "r²SCAN relaxations and responses to fields and strains, for 1 phase, in our DFT code (96 atoms): 2,368 s on 16 vCPUs (Intel Xeon).", "the phases relaxed again in PBEsol, in our DFT code, with steps from PET-MAD (96 atoms): 56 s on 8 vCPUs (AMD EPYC).", "PBEsol relaxations and responses to fields and strains, for 1 phase, in our DFT code (96 atoms): 1,531 s on 16 vCPUs (Intel Xeon).", "the phases relaxed again in LDA, in our DFT code, with steps from PET-MAD (96 atoms): 73 s on 8 vCPUs (Intel Xeon).", "LDA relaxations and responses to fields and strains, for 1 phase, in our DFT code (96 atoms): 1,573 s on 16 vCPUs (AMD EPYC).", "HSE06 single points in our DFT code, with a search for lower electronic states (96 atoms): 11 s on one H100."]}